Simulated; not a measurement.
{"formula": "HfCrSi", "space_group": "P-62m", "property": "magnetocrystalline anisotropy and orbital moments", "method": {"name": "r²SCAN with spin–orbit coupling, in the projected form, by second variation, summed by tetrahedra, without the spins' canting", "program": "dft", "known_error": "On 20 ferromagnetic metals in our tests, given their measured structures and orders, it had the measured easy direction for 16 and the anisotropy constant within a factor of two for 10, but another order can reverse its sign. r²SCAN has no unique form for spins that can tilt. On 60 random magnets with small cells, in the DFT code but with smearing, older PAW data and coarser k-meshes, the spin–orbit part in its multicollinear form, which we trust less, differed from the projected form's by a median of 21%, and had the other sign for 6."}, "notes": ["With so heavy an element, second variation can be a third off a self-consistent result.", "The anisotropy is for 0 K, and includes the dipolar energy. We haven't tested the orbital moments against measurements.", "An element's sites are numbered as they come in the structure.", "The remaining notes are on the crystal's structure and ground state.", "r²SCAN can give a metal moments that are too large, or that the real one lacks, and can choose the wrong order."], "structure": {"cell": {"a": 6.691, "c": 3.614}, "sites": [["Hf", "3f", 0.4099, 0, 0], ["Cr", "3g", 0.7564, 0, 0.5], ["Si", "1a", 0, 0, 0], ["Si", "2d", "1/3", "2/3", 0.5]], "relaxed_in": "r²SCAN", "starting_structure": "a calculated one from the Open Quantum Materials Database"}, "values": {"anisotropy_constant_MJ_per_m3": -1.25, "anisotropy_energy_meV_per_magnetic_atom": -0.36, "easy_plane_at_right_angles_to": "c", "direction_is_clear_of_the_k_point_error": true, "field_that_turns_it_out_of_the_plane_T": 6.9, "spin_magnetisation_T": 0.45, "orbital_moments_μB": {"spins along c": {"Hf": -0.028, "Cr": -0.02, "Si1": -0.002, "Si2": -0.002}, "spins along a": {"Hf": -0.028, "Cr": -0.021, "Si1": -0.003, "Si2": -0.002}}}, "ground_state": {"method": "r²SCAN", "program": "dft", "energy_above_hull_meV_per_atom": null, "magnetic_order": "ferromagnetic"}, "notes_on_the_results": {"notes": ["Spin–orbit coupling is added to the collinear state by second variation. In r²SCAN the spin moments within atomic spheres are Hf −0.23, Cr 2.13, Si1 −0.11, Si2 −0.04 μB.", "The spins lie in the plane at right angles to c. Along c they cost 0.364 meV per magnetic atom more, so K = −1.25 MJ/m³, to within about 0.04 from the k-points and how they are summed.", "In meV per magnetic atom, the energy along a less that along c is made of −0.334 from spin–orbit coupling in second variation with smearing, −0.025 from removing the smearing and −0.006 from the dipolar fields between the atoms (without a sample's shape). Half the change in each element's spin–orbit energy is Hf −0.321, Cr +0.020, Si +0.000. That splits what two elements cause together equally between them, and would add up to the first part if second order were exact.", "Orbital moments are means over a site's atoms, projected on orthogonalised (Löwdin) atomic orbitals, in second variation, and positive where parallel to the atom's spin.", "As a magnet it has no easy axis, and so no magnetic hardness.", "The dipolar part is summed over the spin density of the run without spin–orbit coupling. It leaves out each atom's field on itself, taking an atom to be all the points that lie nearest to it.", "In its projected form, r²SCAN sees the spin density only along the direction that is being tested, so a tilt of the spins away from that direction has no exchange field. Symmetry lets the spins cant when they lie along some of these directions. The projected form leaves out the energy of that canting, which can exceed the whole anisotropy, and reverse its sign.", "The finest k-mesh has 2,880 points. The directions' energies are summed on it by tetrahedra, which have no smearing but converge more slowly with the k-mesh. The density, the spin and orbital moments and the elements' shares have a Gaussian smearing of 0.1 eV. The PAW data and the cutoff, of 528 eV, are the defaults of the DFT code.", "The remaining notes are on the crystal's structure and ground state.", "The energy above the hull isn't given."]}, "run_times": {"this_property": ["r²SCAN single point (9 atoms, 360 k-points, spin-polarised): 28 s on 4 vCPUs (Intel Xeon).", "NumPy and SciPy, dipolar sum over the spin density: 5 s on 4 vCPUs (Intel Xeon).", "r²SCAN single point with force-theorem magnetic anisotropy, continued from the converged state (9 atoms, 360 k-points, 2,880-point k-mesh for the non-self-consistent bands, spin-polarised): 3.1 min on 4 vCPUs (Intel Xeon).", "Together these used 14 vCPU-minutes."]}}